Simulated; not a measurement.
{"material": "amorphous SiO₂/largely crystalline HfO₂ with an oxide layer of 75% Yb and 25% Ta", "family": "dipole layers between amorphous silica and largely crystalline hafnia", "design": {"dopant": "Yb", "codopant": "Ta", "share": 25}, "added_cations_1e14_per_cm2": {"Ta": 1.81, "Yb": 5.44}, "method": "Learned potentials made this structure. NEP89 quenched the two films, and PET-MAD relaxed them, and then, with every mass set to 25 u, melted the middle of the stack at 5000 K, held it at 3200 K for 4.5 ps, cooled it to 1400 K in 9 ps and then to 100 K, and relaxed it. r²SCAN in VASP at 420 eV (PAW, Γ point, dipole correction) then relaxed it for up to 12 steps, towards 0.12 eV/Å. Atoms tagged 0 stayed where the potentials put them, and those tagged 2 moved as one body. A threshold shift is the vacuum step of a blank, which is the same stack with a layer of HfO₂, less this stack's. The learned potential is poor for open 4f shells, so it melted Lu in place of Yb, and only the DFT relaxation tells the two apart. There Yb is trivalent, with its 4f electrons held in the core, so their levels are left out of the gap. Our DFT code has no PAW file of Eu, Gd or Yb with 4f in the core, so VASP calculated these cells. The undoped ones are our DFT code's.", "check_against_measurements": "This method missed its check: for six elements, differences between mean shifts were 0.32 V off, where 0.25 was allowed and predicting no change gives 0.44. That supports a large change's direction, and not its size. The other quantities are unchecked. No measured shift was compared for Yb.", "limits": "There is no silicon channel, gate metal or fixed charge, and the layer was put at the interface by hand. The potentials have no explicit long-range electrostatics. PET-MAD's energies favour large dipoles more than r²SCAN's do, so it probably exaggerates differences between layers. The slab's free faces can set its gap. The melt's height is fixed by an assumed volume for each oxide, which the added thickness mostly repeats.", "note": "This is one small glass. Its step scatters from glass to glass by 0.6 to 1.2 V, depending on the layer, so only the mean of many is a prediction. A state's shares are of its weight inside VASP's PAW spheres, and another division would give other shares.", "zero_of_the_shifts": "The blank only adds HfO₂ to HfO₂, which should shift nothing, yet its vacuum step lies 0.26 ± 0.05 V from that of the stack with no layer, for an unknown cause. So the zero of these shifts is unsure by about that much, and those from the blank were mostly more negative than the measured ones.", "threshold_shift_of_all_cells_V": {"mean": 0.003, "standard_error": 0.075, "cells": 128, "mean_from_the_stack_with_no_layer": 0.268}, "r2SCAN": {"vacuum_step_hafnia_less_silica_eV": -0.604, "slab_gap_eV": 3.688, "highest_filled_state_shares": {"Si": 0.0, "O": 0.96, "Hf": 0.04, "Yb": 0.0, "Ta": 0.0}, "lowest_empty_state_shares": {"Si": 0.0, "O": 0.15, "Hf": 0.21, "Yb": 0.01, "Ta": 0.63}, "threshold_shift_V": -1.175, "largest_force_left_eV_per_angstrom": 0.116, "dopants": {"Ta": {"effective_coordination_number": 4.61, "oxygen_bond_angstrom": 1.92, "share_of_its_oxygens_on_Si": 0.0, "share_of_its_oxygens_on_Hf": 1.0}, "Yb": {"effective_coordination_number": 5.04, "oxygen_bond_angstrom": 2.194, "share_of_its_oxygens_on_Si": 0.46, "share_of_its_oxygens_on_Hf": 0.67}}, "Si_O_Si_bridges": 43, "oxygens_on_one_Si": 10, "O_O_bonds": 0}, "structure_from_the_learned_potentials": {"cell_angstrom": [10.5, 10.5, 29.0], "elements": "Si O O Si O O O O O O O O O O Si O O O O Si O Si O Si O O O Si O O Si O Si Si O O O O O Si O O Si Si Si Si Si O O O O O O Si Si O O O Si Si Si Si O O O O O O Si Si O O O O O Hf O O Hf Hf O O O Hf Hf O Hf O Hf O O Hf O O O O O O O O O O Hf Hf O Hf O Hf Hf Hf O O Hf O O O O O O O O Hf O O O O O O Hf O O Hf O Hf Hf O Hf O Hf Hf Hf O O O O Yb O Yb O Yb O Yb O O Yb O O Ta O O Yb O Ta O O O", "tags": "0110000011001011011111110101001001100110111010111110011011000011000001101222211212122212221112222212212111211111211122111211212112221111222121221111111111111111111111", "positions_angstrom": [[5.218, 5.362, 7.874], [2.229, 4.745, 13.537], [8.844, 3.548, 9.148], [4.324, 3.213, 5.985], [1.137, 1.319, 5.8], [6.629, 0.207, 6.003], [0.399, 10.289, 7.955], [4.559, 6.758, 7.315], [3.143, 3.55, 9.961], [2.082, 0.269, 12.238], [2.836, 3.386, 5.343], [2.194, 7.564, 6.531], [0.652, 8.14, 9.957], [7.838, 1.337, 8.12], [1.722, 3.097, 9.297], [9.443, 6.099, 9.881], [4.456, 1.588, 6.114], [9.001, 9.407, 9.526], [0.817, 6.177, 11.783], [0.788, 1.186, 11.652], [5.135, 5.313, 9.493], [4.463, 9.802, 9.316], [3.928, 0.356, 10.46], [6.635, 3.502, 11.687], [0.028, 6.51, 5.382], [10.212, 10.409, 11.72], [10.154, 7.907, 7.536], [10.281, 7.065, 10.89], [5.563, 3.87, 5.109], [4.366, 4.037, 7.407], [3.684, 0.333, 12.076], [4.326, 9.26, 6.162], [7.028, 4.199, 5.81], [9.771, 4.831, 8.963], [9.228, 7.679, 11.904], [3.38, 8.829, 8.527], [7.637, 2.713, 6.019], [5.504, 8.853, 10.143], [7.054, 2.339, 12.743], [1.472, 2.885, 6.079], [3.394, 5.835, 11.382], [7.426, 9.874, 11.654], [6.084, 8.981, 11.651], [0.607, 7.782, 6.212], [2.237, 6.018, 12.52], [0.201, 0.11, 6.333], [8.811, 10.283, 10.884], [4.143, 1.389, 13.251], [0.375, 2.393, 12.579], [7.52, 4.79, 11.936], [4.757, 9.617, 12.564], [1.792, 2.91, 7.671], [9.182, 0.542, 6.022], [4.161, 4.626, 10.618], [7.955, 2.265, 9.436], [9.522, 5.233, 7.432], [6.626, 2.827, 10.179], [1.205, 1.785, 10.15], [10.381, 8.952, 8.768], [7.81, 1.194, 6.518], [5.103, 0.162, 6.555], [3.623, 8.076, 7.101], [0.759, 4.388, 9.417], [8.679, 1.341, 10.511], [5.194, 0.178, 8.163], [0.514, 9.245, 5.498], [6.644, 5.122, 7.106], [0.252, 3.848, 5.606], [9.777, 5.136, 5.845], [7.278, 2.106, 14.341], [8.704, 2.516, 14.913], [8.309, 4.967, 5.123], [3.929, 1.514, 16.416], [5.476, 8.493, 22.067], [5.478, 5.774, 21.882], [1.98, 7.029, 23.464], [1.979, 5.775, 21.882], [3.671, 9.6, 20.245], [1.86, 8.972, 19.553], [5.474, 1.773, 23.455], [5.42, 9.734, 18.149], [3.724, 0.48, 23.82], [7.994, 7.229, 19.655], [7.225, 9.611, 22.352], [0.227, 4.366, 22.37], [1.974, 3.248, 22.073], [3.96, 8.688, 17.1], [7.223, 2.921, 23.89], [8.973, 1.773, 23.458], [8.976, 3.252, 22.077], [0.644, 4.615, 16.428], [4.979, 0.518, 14.977], [6.894, 1.74, 19.296], [7.225, 8.175, 23.886], [1.97, 0.525, 21.869], [8.98, 5.78, 21.888], [8.973, 0.526, 21.869], [1.978, 8.495, 22.066], [2.375, 9.923, 17.849], [0.224, 2.92, 23.891], [5.474, 0.522, 21.868], [1.821, 2.332, 15.015], [3.726, 4.363, 22.362], [1.814, 0.764, 16.283], [0.059, 4.52, 20.233], [2.299, 5.937, 16.93], [3.728, 8.177, 23.885], [0.398, 3.79, 18.341], [5.729, 5.5, 16.601], [3.579, 2.989, 17.914], [7.232, 9.825, 20.17], [9.787, 5.673, 18.171], [5.477, 7.027, 23.465], [5.605, 7.168, 17.711], [2.695, 7.456, 18.296], [1.564, 2.168, 17.81], [7.223, 0.479, 23.825], [3.73, 5.732, 23.837], [0.919, 7.201, 16.091], [2.359, 4.552, 18.499], [4.066, 1.916, 19.449], [3.727, 9.612, 22.348], [3.806, 4.484, 16.253], [9.201, 2.54, 18.614], [7.227, 5.732, 23.842], [9.324, 5.331, 14.471], [8.977, 8.498, 22.074], [0.134, 10.103, 19.968], [8.844, 0.568, 19.578], [5.477, 3.248, 22.071], [0.234, 5.733, 23.845], [1.973, 1.773, 23.457], [7.584, 4.743, 17.081], [5.282, 0.446, 19.785], [7.119, 8.443, 18.392], [8.173, 7.762, 16.822], [0.228, 9.614, 22.35], [0.222, 0.479, 23.826], [8.979, 7.03, 23.471], [9.551, 6.366, 16.118], [7.226, 4.366, 22.367], [0.201, 10.297, 15.571], [3.724, 2.921, 23.886], [0.231, 8.176, 23.884], [5.483, 3.847, 18.118], [4.712, 7.612, 14.082], [5.822, 2.576, 14.99], [3.583, 3.319, 14.36], [7.541, 4.501, 20.108], [8.003, 6.424, 13.114], [2.966, 9.792, 15.294], [8.641, 9.699, 15.73], [8.424, 10.104, 17.886], [5.381, 9.107, 15.504], [1.007, 8.575, 14.457], [6.116, 6.095, 14.764], [9.421, 8.015, 14.652], [7.354, 3.526, 18.619], [0.431, 7.484, 19.996], [5.009, 3.89, 11.828], [0.029, 3.477, 14.329], [3.711, 7.006, 15.926], [9.573, 6.278, 19.976], [6.255, 7.646, 12.506], [7.074, 0.461, 14.69], [2.577, 7.399, 13.338]]}, "structure_after_r2SCAN": {"cell_angstrom": [10.5, 10.5, 29.0], "elements": "Si O O Si O O O O O O O O O O Si O O O O Si O Si O Si O O O Si O O Si O Si Si O O O O O Si O O Si Si Si Si Si O O O O O O Si Si O O O Si Si Si Si O O O O O O Si Si O O O O O Hf O O Hf Hf O O O Hf Hf O Hf O Hf O O Hf O O O O O O O O O O Hf Hf O Hf O Hf Hf Hf O O Hf O O O O O O O O Hf O O O O O O Hf O O Hf O Hf Hf O Hf O Hf Hf Hf O O O O Yb O Yb O Yb O Yb O O Yb O O Ta O O Yb O Ta O O O", "tags": "0110000011001011011111110101001001100110111010111110011011000011000001101222211212122212221112222212212111211111211122111211212112221111222121221111111111111111111111", "positions_angstrom": [[5.218, 5.362, 7.874], [2.294, 4.855, 13.424], [8.677, 3.624, 9.138], [4.324, 3.213, 5.985], [1.137, 1.319, 5.8], [6.629, 0.207, 6.003], [0.399, 10.289, 7.955], [4.559, 6.758, 7.315], [3.115, 3.559, 9.943], [2.106, 0.241, 12.268], [2.836, 3.386, 5.343], [2.194, 7.564, 6.531], [0.678, 8.173, 9.951], [7.838, 1.337, 8.12], [1.708, 3.051, 9.292], [9.482, 6.123, 9.842], [4.456, 1.588, 6.114], [9.003, 9.424, 9.507], [0.8, 6.272, 11.784], [0.828, 1.171, 11.616], [5.164, 5.287, 9.485], [4.446, 9.816, 9.291], [3.889, 0.363, 10.419], [6.587, 3.513, 11.593], [0.028, 6.51, 5.382], [10.239, 10.409, 11.715], [10.154, 7.907, 7.536], [10.265, 7.113, 10.854], [5.563, 3.87, 5.109], [4.366, 4.037, 7.407], [3.713, 0.353, 12.037], [4.326, 9.26, 6.162], [7.028, 4.199, 5.81], [9.721, 4.812, 8.966], [9.15, 7.744, 11.78], [3.38, 8.829, 8.527], [7.637, 2.713, 6.019], [5.538, 8.888, 10.054], [7.114, 2.415, 12.648], [1.472, 2.885, 6.079], [3.37, 5.896, 11.239], [7.426, 9.979, 11.596], [6.124, 9.039, 11.544], [0.607, 7.782, 6.212], [2.27, 6.124, 12.419], [0.201, 0.11, 6.333], [8.84, 10.317, 10.858], [4.232, 1.439, 13.14], [0.424, 2.434, 12.461], [7.45, 4.832, 11.72], [4.806, 9.649, 12.463], [1.792, 2.91, 7.671], [9.182, 0.542, 6.022], [4.134, 4.641, 10.573], [7.919, 2.26, 9.429], [9.522, 5.233, 7.432], [6.536, 2.72, 10.148], [1.279, 1.688, 10.103], [10.381, 8.952, 8.768], [7.81, 1.194, 6.518], [5.103, 0.162, 6.555], [3.623, 8.076, 7.101], [0.662, 4.266, 9.46], [8.76, 1.382, 10.467], [5.194, 0.178, 8.163], [0.514, 9.245, 5.498], [6.644, 5.122, 7.106], [0.252, 3.848, 5.606], [9.777, 5.136, 5.845], [7.382, 2.212, 14.239], [8.828, 2.628, 14.756], [8.309, 4.967, 5.123], [3.995, 1.698, 16.216], [5.564, 8.726, 21.691], [5.565, 6.007, 21.507], [2.067, 7.261, 23.088], [2.066, 6.008, 21.507], [3.791, 9.788, 19.887], [1.938, 9.143, 19.281], [5.562, 2.006, 23.08], [5.525, 9.977, 17.784], [3.812, 0.713, 23.445], [8.058, 7.439, 19.317], [7.313, 9.844, 21.977], [0.314, 4.599, 21.994], [2.061, 3.481, 21.698], [4.073, 8.81, 16.905], [7.31, 3.153, 23.514], [9.06, 2.006, 23.082], [9.063, 3.484, 21.701], [0.756, 4.772, 16.138], [5.087, 0.618, 14.881], [6.978, 1.913, 18.932], [7.312, 8.408, 23.51], [2.057, 0.757, 21.493], [9.067, 6.012, 21.513], [9.06, 0.759, 21.494], [2.065, 8.728, 21.69], [2.469, 10.065, 17.583], [0.311, 3.152, 23.516], [5.562, 0.755, 21.492], [1.932, 2.466, 14.782], [3.813, 4.596, 21.987], [1.943, 0.921, 16.076], [0.133, 4.719, 19.886], [2.389, 6.094, 16.681], [3.815, 8.409, 23.509], [0.48, 3.961, 18.036], [5.764, 5.676, 16.393], [3.648, 3.173, 17.674], [7.314, 10.034, 19.819], [9.871, 5.847, 17.814], [5.564, 7.26, 23.089], [5.705, 7.366, 17.498], [2.773, 7.605, 18.041], [1.639, 2.338, 17.542], [7.31, 0.711, 23.449], [3.817, 5.964, 23.462], [1.083, 7.361, 15.773], [2.417, 4.721, 18.233], [4.16, 2.111, 19.183], [3.814, 9.844, 21.973], [3.878, 4.617, 16.016], [9.294, 2.722, 18.318], [7.314, 5.965, 23.467], [9.386, 5.457, 14.25], [9.064, 8.73, 21.699], [0.22, 10.29, 19.647], [8.938, 0.779, 19.246], [5.564, 3.48, 21.695], [0.322, 5.965, 23.47], [2.06, 2.006, 23.081], [7.618, 4.914, 16.773], [5.38, 0.643, 19.445], [7.217, 8.658, 18.068], [8.294, 7.943, 16.535], [0.315, 9.846, 21.975], [0.309, 0.711, 23.45], [9.066, 7.263, 23.095], [9.694, 6.59, 15.811], [7.313, 4.598, 21.992], [0.351, 10.463, 15.338], [3.811, 3.154, 23.51], [0.318, 8.409, 23.509], [5.531, 4.075, 17.882], [4.779, 7.732, 13.912], [5.932, 2.681, 14.887], [3.708, 3.42, 14.18], [7.646, 4.713, 19.775], [7.942, 6.407, 12.956], [3.144, 9.942, 15.095], [8.791, 9.862, 15.472], [8.55, 10.295, 17.577], [5.508, 9.191, 15.294], [1.124, 8.801, 14.163], [6.185, 6.167, 14.531], [9.597, 8.189, 14.406], [7.428, 3.711, 18.297], [0.488, 7.683, 19.64], [4.961, 3.909, 11.811], [0.158, 3.634, 14.164], [3.878, 7.098, 15.749], [9.63, 6.474, 19.614], [6.294, 7.683, 12.341], [7.174, 0.577, 14.556], [2.672, 7.52, 13.164]]}, "run_times": ["melt and quench of 2 cells with the learned potential PET-MAD, 64 runs (166 atoms): 2,061 to 5,567 s each on 4 vCPUs (AMD EPYC, Intel Xeon).", "r²SCAN relaxation in VASP, 128 runs (166 atoms): 935 to 7,889 s each on 16 vCPUs (AMD EPYC, Intel Xeon).", "HSE06 single point in VASP, 4 runs (166 atoms): 1,552 to 1,945 s each on 16 vCPUs (AMD EPYC)."]}